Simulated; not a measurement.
{"formula": "KIO4", "space_group": "I4_1/a", "property": "the electronic and static permittivities, Born charges and optical vibrations at Γ", "method": {"name": "the dielectric response, starting from the crystal as relaxed in BLYP", "program": "our DFT code", "run_in": "BLYP", "as_run": ["Our DFT code calculated the response to a field and the vibrations at Γ by perturbation theory in BLYP, for the relaxed crystal."], "by_quantity": ["birefringence: BLYP, of the electrons alone, at long wavelengths; in size", "refractive index: BLYP, of the electrons alone, at long wavelengths"], "in_general": "Perturbation theory gives the electronic permittivity and, except in most magnets, the Born charges. Where it can't take the ground state's functional, another stands in. Harmonic vibrations give the ions' part. Against measurements, r²SCAN's electronic permittivity was typically 5% off (HSE06's 2%), at worst 31% high or 66% low, and the top frequency 3%. Across 120 crystals, r²SCAN's static permittivity was typically 4% off below 20, and 21% above. Our DFT code gives the electrons' response and force constants. A repeat uses VASP. Our own scripts take slopes where runs give only forces or Berry phases, impose symmetry and sum rules, find the modes, and apply Gonze and Lee's formulas."}, "notes": ["Our DFT code calculated the response to a field and the vibrations at Γ by perturbation theory in BLYP, for the relaxed crystal."], "values": {"electronic_permittivity": 2.61, "static_permittivity": 6.7, "refractive_index": 1.615, "birefringence": 0.031, "lowest_optical_vibration_at_Γ_in_cm⁻¹": 62, "highest_vibration_at_Γ_without_the_longitudinal_shift_in_cm⁻¹": 777, "highest_vibration_at_Γ_with_the_longitudinal_shift_in_cm⁻¹": 798}, "structure": {"origin_choice": 2, "cell": {"a": 5.938, "c": 13.265}, "sites": [["K", "4a", 0, 0.25, 0.125], ["I", "4b", 0, 0.25, 0.625], ["O", "16f", 0.1253, 0.03, 0.7013]], "relaxed_in": "BLYP", "starting_structure": "a calculated one from the Materials Project"}, "notes_on_the_results": {"notes": ["Electronic permittivity ε∞, with the ions held: 2.57 in the plane of a and b and 2.67 along c, with a mean of 2.61. Well below the gap and above the vibrations, the mean gives a refractive index of 1.615, and the birefringence is 0.031, with the higher index for a field along c.", "Born charges in e, as means over directions: K +1.33, I +3.08 (principal values +2.89, +2.89 and +3.44), O −1.10 (principal values −1.60, −0.89 and −0.81).", "Static permittivity, with the ions free and the cell held: 6.79 in the plane of a and b and 6.39 along c, with a mean of 6.66. Of the 4.05 that the ions add to the mean, 1.49 comes from the vibration at 85 cm⁻¹ (kinetic energy 68% O and 30% K), 0.89 from that at 102 cm⁻¹ (52% K and 40% O) and 0.84 from that at 87 cm⁻¹ (83% K and 12% I). The polar vibrations' mean frequency, weighted by what each adds and taken over inverse squares, is 99 cm⁻¹.", "Optical vibrations at Γ, without the longitudinal shift, run from 62 to 777 cm⁻¹, and number 33. The lowest one's kinetic energy is 67% I and 24% O, and the highest one's 84% O and 16% I. With the field that a long polar wave brings, the highest frequency in any direction is 798 cm⁻¹."]}, "run_times": {"this_calculation": ["Our DFT code, BLYP DFPT Γ-point phonons, permittivity and Born charges with their ground state (12 atoms, 75 k-points, 144-point k-mesh for the field's response in a reduced basis): 57 s on 16 vCPUs (AMD EPYC)."]}}